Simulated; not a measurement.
{"formula": "Y3TaRu4", "space_group": "P4/mmm", "property": "Mössbauer parameters", "of": {"nucleus": "99Ru"}, "method": {"name": "r²SCAN", "program": "dft", "known_error": "In our tests its isomer shifts missed 11 measured ones by 0.06 mm/s on average, of a range of 1.9."}, "notes": ["The parameters are for atoms at rest. Velocities are for the γ ray of 89.4 keV. The coupling is eQVzz, for the excited level's tabulated quadrupole moment Q of +231 mb (Stone, IAEA, INDC(NDS)-0833, 2021). A site's number counts its element's sites in the structure's order.", "The isomer shift is against Ru metal, from the density at the nucleus by a straight line that is fitted to the measured shifts of 11 sites. Four of those are complex ions, which we calculated in salts of our own choice. We haven't compared this nucleus's calculated couplings with measured ones.", "Spin–orbit coupling is left out, which can move the gradients at and beside Ta. In our tests it moved some heavy elements' by next to nothing, and Bi's in Bi₂Se₃ by over half."], "structure": {"cell": {"a": 3.293, "c": 13.611}, "sites": [["Y", "1a", 0, 0, 0], ["Y", "2g", 0, 0, 0.2521], ["Ta", "1b", 0, 0, 0.5], ["Ru", "2h", 0.5, 0.5, 0.1289], ["Ru", "2h", 0.5, 0.5, 0.3929]], "relaxed_in": "r²SCAN", "starting_structure": "a calculated one from the Alexandria database"}, "values": {"sites": {"Ru1": {"isomer_shift_mm_per_s": -0.14, "quadrupole_coupling_mm_per_s": 0.24, "Vzz_1e21_V_per_m2": 3.08, "asymmetry": 0, "Vzz_axis": "along c"}, "Ru2": {"isomer_shift_mm_per_s": -0.13, "quadrupole_coupling_mm_per_s": -0.16, "Vzz_1e21_V_per_m2": -2.03, "asymmetry": 0, "Vzz_axis": "along c (towards a neighbouring Ru)"}}, "mean_isomer_shift_mm_per_s": -0.14}, "ground_state": {"method": "r²SCAN", "program": "dft", "energy_above_hull_meV_per_atom": 18, "magnetic_order": "none"}, "notes_on_the_results": {"notes": ["By Löwdin's projections, Ru1's d orbitals hold 7.57 electrons, and dxy + dx²−y² − (dxz + dyz)/2 − dz² is +0.02, with z along the axis of Vzz; Ru2's d orbitals hold 7.41 electrons, and dxy + dx²−y² − (dxz + dyz)/2 − dz² is −0.04, with z along the axis of Vzz. These counts move charge from anions to cations, so they compare only between sites with like neighbours, and to about 0.03 electron. A positive imbalance makes Vzz more positive, but uneven p orbitals, which aren't counted, often outweigh it."]}, "run_times": {"this_property": ["r²SCAN single point with electric field gradients (8 atoms, 2,592 k-points): 16 s on 16 vCPUs (AMD EPYC).", "r²SCAN single point with electric field gradients (8 atoms, 1,350 k-points): 36 s on 4 vCPUs (AMD EPYC).", "r²SCAN single point (8 atoms, 676 k-points): 24 s on 4 vCPUs (AMD EPYC).", "Together these used 8.3 vCPU-minutes."]}}